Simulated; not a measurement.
{"formula": "ThAl3", "space_group": "P6_3/mmc", "property": "surface energy and work function", "of": {"face": "(1 0 -1 1)", "termination": "2 Al, with Th at 1.09 Å beneath it as cut"}, "method": {"name": "r²SCAN on a slab", "program": "dft", "known_error": "In our r²SCAN tests, work functions were 0.2 eV too low on average and up to 0.7 (37 faces of 16 crystals), and five elements' mean surface energies within 21% of measurement; compounds' are untested."}, "notes": ["The surface stress is rough: in our test on one face of a metal, it went from 0.8 to 1.9 N/m with the mesh and the thickness.", "The cut breaks 21.0 Th–Al (3.18 to 3.28 Å) and 12.6 Al–Al (2.78 Å) bonds per nm², for the two new faces together.", "The slab is bare and stoichiometric. A learned potential (PET-OMat) chose its cut and starting positions, from which r²SCAN relaxed it. A reconstruction may have been missed, and no other thickness was tried.", "The values leave out spin–orbit coupling."], "caution": "The crystal's structure or ground state is in some doubt; see the notes after the results.", "values": {"surface_energy_J_per_m2": 1.32, "work_function_eV": 3.97, "tensile_surface_stress_averaged_over_directions_N_per_m": 0.5, "outer_atoms_move_out_from_slab_middle_A": {"Al": -0.13}}, "structure": {"cell": {"a": 6.539, "c": 4.585}, "sites": [["Th", "2c", "1/3", "2/3", 0.25], ["Al", "6h", 0.8608, 0.7216, 0.25]], "relaxed_in": "r²SCAN", "starting_structure": "a calculated one from the Materials Project", "slab": {"atoms": 24, "thickness_A": 10.7, "surface_cell": {"a": 6.54, "b": 7.99, "gamma": 65.8}}}, "ground_state": {"method": "r²SCAN", "program": "dft", "energy_above_hull_meV_per_atom": 0, "magnetic_order": "none"}, "notes_on_the_results": {"notes": ["The remaining notes are on the crystal's structure and ground state.", "Learned potentials relaxed some other structures of this formula and put them higher, and DFT didn't calculate them, so one may still be lower."]}, "run_times": {"this_property": ["The learned potential PET-OMat, first guess at the structure, which DFT may not use (8 atoms): 11 s on 4 vCPUs (Intel Xeon).", "The learned potential PET-OMat, screening and relaxations of candidate slabs, 3 runs (at most 112 atoms): from 28 s (1 face) to 2.1 min (11 faces) on 16 vCPUs (AMD EPYC), summing to 3.2 min.", "r²SCAN relaxation in a fixed cell, 3 runs (24 atoms, cell with vacuum, 5 steps): from 23 s (36 k-points) to 45 s (48 k-points) on 4 vCPUs (AMD EPYC 9R45), summing to 1.8 min.", "r²SCAN single point, 6 runs: from 10 s (8 atoms, 1,215 k-points) to 1.8 min (24 atoms, 108 k-points, cell with vacuum) on 4 vCPUs, summing to 4.7 min.", "Together these used 79 vCPU-minutes.", "These runs were for 3 cuts of its faces together."]}}